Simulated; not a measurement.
{"formula": "Y2In3SnTe6", "space_group": "C2/m", "property": "electric field gradients and quadrupole couplings", "method": {"name": "r²SCAN+rVV10", "program": "dft", "known_error": "In our tests on 74 crystals, 83 quadrupole couplings of various elements lay typically 10% from the measured ones, and within 25% four times in five, though small ones can be far off."}, "notes": ["The gradients are for atoms at rest. Vzz is the tensor's principal value of largest size. A coupling is the size of eQVzz/h, for the isotope's tabulated quadrupole moment Q (Stone, IAEA, INDC(NDS)-0833, 2021). A site's number counts its element's sites in the structure's order.", "Spin–orbit coupling is left out, which can move the gradients at and beside In, Sn and Te. In our tests it moved some heavy elements' by next to nothing, and Bi's in Bi₂Se₃ by over half."], "caution": "Some of these results are doubtful; see the notes after them.", "structure": {"cell": {"a": 19.929, "b": 4.354, "c": 9.266, "beta": 105.8}, "sites": [["Y", "4i", 0.3324, 0, 0.1645], ["In", "2a", 0, 0, 0], ["In", "4i", 0.3337, 0, 0.6626], ["Sn", "2c", 0, 0, 0.5], ["Te", "4i", 0.1652, 0, 0.601], ["Te", "4i", 0.1703, 0, 0.0722], ["Te", "4i", 0.4931, 0, 0.2467]], "relaxed_in": "r²SCAN+rVV10", "starting_structure": "a calculated one from the Alexandria database"}, "values": {"sites": {"Y": {"Vzz_1e21_V_per_m2": 0.65, "asymmetry": 0.7}, "In1": {"Vzz_1e21_V_per_m2": 6.15, "asymmetry": 0.18, "Vzz_axis": "towards a neighbouring Te", "isotope": "115In", "quadrupole_coupling_size_MHz": 115, "highest_NQR_line_MHz": 19.1}, "In2": {"Vzz_1e21_V_per_m2": -1.84, "asymmetry": 0.16, "Vzz_axis": "towards a neighbouring Te", "isotope": "115In", "quadrupole_coupling_size_MHz": 34.4, "highest_NQR_line_MHz": 5.72}, "Sn": {"Vzz_1e21_V_per_m2": 2.69, "asymmetry": 0.56}, "Te1": {"Vzz_1e21_V_per_m2": 12.9, "asymmetry": 0.75}, "Te2": {"Vzz_1e21_V_per_m2": 8.75, "asymmetry": 0.26}, "Te3": {"Vzz_1e21_V_per_m2": -18.3, "asymmetry": 0.89}}}, "ground_state": {"method": "r²SCAN+rVV10", "program": "dft", "energy_above_hull_meV_per_atom": 66, "magnetic_order": "none"}, "notes_on_the_results": {"notes": ["By Löwdin's projections, In1's p orbital along the axis of Vzz holds 0.41 electrons, and the two across it 0.48 each on average; In2's p orbital along the axis of Vzz holds 0.42 electrons, and the two across it 0.39 each on average. These counts move charge from anions to cations, so they compare only between sites with like neighbours, and to about 0.03 electron. In our tests an imbalance of under 0.2 electron followed the gradient poorly.", "At Y, Sn, Te1, Te2 and Te3, a coarser mesh of k-points may change the gradient by up to a quarter, or by 0.04 × 10²¹ V/m² where it is small.", "Where the asymmetry is near 1, Vzz's sign and axis say little."]}, "run_times": {"this_property": ["r²SCAN+rVV10 single point with electric field gradients, 2 runs (12 atoms): 21 s (525 k-points) and 25 s (288 k-points) on 16 vCPUs (AMD EPYC).", "r²SCAN+rVV10 single point (12 atoms, 288 k-points): 31 s on 16 vCPUs (AMD EPYC).", "Together these used 21 vCPU-minutes."]}}